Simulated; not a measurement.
{"formula": "Ta2Co2Pd", "space_group": "P4/mbm", "property": "relaxed structure and formation energy", "method": {"name": "r²SCAN", "program": "dft", "known_error": "On magnetic metals in our tests, it missed measured formation enthalpies by 0.08 eV per atom and volumes by 2% on average. Its competing phases and elements may have used any of our builds. Put on one zero, their energies agreed within 0.13 meV per atom in nine of ten, but about one magnetic run in fifty ended in another state."}, "notes": ["A learned potential took the relaxation's first steps, and DFT finished it. No distortion of lower symmetry was looked for, except any that an order of spins or orbitals brings, so the crystal may be unstable against one.", "The values with spin–orbit coupling rest on a further run, with no atom moved and the spins started along c. All the others leave it out.", "The hull is built from a list of measured and predicted phases of these elements, in the same method. Most of those were relaxed by a learned potential and then loosely by DFT, which in a few left the potential's cell as it was.", "In our tests the cohesive energies of 22 transition metals missed by 0.4 eV per atom on average, and a compound carries its elements' errors in proportion.", "The states at the Fermi level are averaged over about 0.1 eV.", "Our list of phases has no other structure of this formula, so none was compared.", "r²SCAN puts the magnetic metals Cr, Fe and Co too low in energy beside many of their compounds, so one that has been made can seem unstable, most of all where that element is among its competing phases. In our tests, the formation energies of CoSb, Co₂P, Zr₂Co, HfCo₂, FeGe, FeSi and Cr₃Si lay about 0.1 to 0.2 eV per atom above measured ones, but those of Pt's alloys with Cr or Fe (CrPt₃, FePt, FePt₃ and Fe₃Pt) lay about as far below.", "r²SCAN can give a metal moments that are too large, or that the real one lacks, and can choose the wrong order."], "structure": {"cell": {"a": 6.896, "c": 2.976}, "sites": [["Ta", "4g", 0.169, 0.669, 0], ["Co", "4h", 0.3698, 0.8698, 0.5], ["Pd", "2b", 0, 0, 0.5]], "relaxed_in": "r²SCAN", "before_relaxation": {"source": "a calculated one from the Alexandria database", "space_group": "P4/mbm", "cell": {"a": 6.925, "c": 3.008}, "sites": [["Ta", "4g", 0.169, 0.669, 0], ["Co", "4h", 0.3694, 0.8694, 0.5], ["Pd", "2b", 0, 0, 0.5]]}}, "values": {"formation_energy_eV_per_atom": -0.209, "energy_above_hull_meV_per_atom": 57, "cohesive_energy_eV_per_atom": 6.1, "band_gap_eV": 0.0, "states_at_fermi_level_per_eV_per_atom": 0.42, "unenhanced_sommerfeld_coefficient_mJ_per_K2_per_mol_of_atoms": 0.98, "density_g_per_cm3": 13.76, "volume_Å3_per_atom": 14.15, "magnetic_order": "antiferromagnetic", "kind_of_order_is_decided_in_this_method": true, "net_moment_μB_per_formula_unit": 0.0, "formation_energy_with_spin_orbit_eV_per_atom": -0.215, "band_gap_with_spin_orbit_eV": 0.0, "states_at_fermi_level_with_spin_orbit_per_eV_per_atom": 0.41, "dimensions_of_bonding": 3, "is_polar": false, "nearest_neighbours_Å": {"Ta–Co": 2.46, "Co–Pd": 2.7}, "neighbours": {"Ta": "6 Co (2 at 2.46 and 4 at 2.56 Å), 4 Pd at 2.96 Å and 2 Ta at 2.98 Å", "Co": "6 Ta (2 at 2.46 and 4 at 2.56 Å), 1 Co at 2.54 Å and 2 Pd at 2.70 Å", "Pd": "4 Co at 2.70 Å, 8 Ta at 2.96 Å and 2 Pd at 2.98 Å"}, "lowest_mixture_of_other_formulas": [{"formula": "TaCo", "space_group": "Pm-3m", "share_of_atoms": 0.667, "formation_energy_eV_per_atom": -0.207, "structure_is_from": "the Materials Project"}, {"formula": "TaPd3", "space_group": "I4/mmm", "share_of_atoms": 0.267, "formation_energy_eV_per_atom": -0.481, "structure_is_from": "the Materials Project"}, {"formula": "Co", "share_of_atoms": 0.067}], "energy_above_that_mixture_meV_per_atom": 57}, "notes_on_the_results": {"notes": ["The formation energy is relative to bcc Ta, ferromagnetic fcc Co (lower in r²SCAN than its usual form) and fcc Pd (ferromagnetic in r²SCAN, unlike the real metal; the moments lower that metal by about 10 meV per Pd atom)."]}, "run_times": {"relaxation_and_ground_state": ["The learned potential PET-OMat, first guess at the structure, which DFT may not use (10 atoms): 10 s on 4 vCPUs (AMD EPYC).", "r²SCAN single point, 9 runs (10 atoms): from 12 s (288 k-points, light settings) to 55 s (288 k-points, spin-polarised, light settings) on 4 vCPUs (AMD EPYC), summing to 4.0 min.", "r²SCAN single point, 9 runs (spin-polarised): from 13 s to 45 s (both of those: 20 atoms, 160 k-points, light settings) on 16 vCPUs (AMD EPYC), summing to 3.5 min.", "r²SCAN relaxation, 2 runs (10 atoms, 256 k-points, 5 steps): 19 to 25 s each on 4 vCPUs (AMD EPYC).", "r²SCAN relaxation, 3 runs (10 atoms, spin-polarised): from 18 s to 42 s (both of those: 256 k-points, 5 steps) on 16 vCPUs (AMD EPYC), summing to 1.7 min.", "r²SCAN single point with band energies (10 atoms, 600 k-points, bands at 265 k-points, spin-polarised): 29 s on 16 vCPUs (AMD EPYC).", "r²SCAN single point with density of states (10 atoms, 162 k-points, 1,296-point k-mesh for the density of states, spin-polarised): 20 s on 16 vCPUs (AMD EPYC).", "r²SCAN+SOC single point with density of states (10 atoms, 162 k-points, 1,296-point k-mesh for the density of states): 48 s on 16 vCPUs (AMD EPYC).", "Together these used 2.1 vCPU-hours."]}}